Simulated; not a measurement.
{"formula": "Rb3ErNb2O8", "space_group": "P-3m1", "property": "refractive index and optical absorption", "method": {"name": "r²SCAN by independent particles, moved to HSE06's gap, without excitons, local fields, phonons or spin–orbit coupling", "program": "our DFT code", "known_error": "We have no test with 4f electrons held in the core, and in our tests on 54 other crystals with direct gaps over 1.2 eV, it missed the refractive index measured below the gap by 3% on average."}, "notes": ["The 4f electrons of Er are held in the core, so every transition from or to them is missing, and the real crystal can absorb light below these onsets.", "The onsets share the error of HSE06's gap. In our tests on 35 oxides of early transition metals to which it gave over 4 eV, HSE06's gap was always wider than the measured one, mostly an edge of absorption, by 1.0 eV on average.", "The remaining notes are on the crystal's structure and ground state.", "Er is calculated as trivalent, with its 4f electrons held in the core, so their moment and levels are left out. Its PAW file is pslibrary's, regenerated with an added f projector that was set by agreement with VASP.", "The gap in r²SCAN is usually too narrow, but the 4f levels that are left out, above all Pr's and Tb's, can really lie inside a wide gap, and make the real one narrower still."], "values": {"refractive_index_at_long_wavelengths": 1.78, "electronic_permittivity": 3.16, "refractive_index_at_589_nm": 1.81, "refractive_index_at_589_nm_by_polarisation": {"across c": 1.79, "along c": 1.85}, "birefringence_at_long_wavelengths": 0.058, "birefringence_at_589_nm": 0.061, "abbe_number": 41, "onset_of_direct_absorption_at_1_per_μm_eV": 6.07, "onset_above_band_gap_eV": 0.1, "onset_of_direct_absorption_at_10_per_μm_eV": 6.5, "direct_absorption_at_589_nm_per_μm": 0, "efficiency_of_an_ideal_solar_cell_0.5_μm_thick_by_direct_absorption_percent": 0.0}, "structure": {"cell": {"a": 6.16, "c": 7.883}, "sites": [["Rb", "1a", 0, 0, 0], ["Rb", "2d", "1/3", "2/3", 0.3173], ["Er", "1b", 0, 0, 0.5], ["Nb", "2d", "1/3", "2/3", 0.7532], ["O", "2d", "1/3", "2/3", 0.9801], ["O", "6i", 0.1692, 0.8308, 0.6686]], "relaxed_in": "r²SCAN", "starting_structure": "a calculated one from the Alexandria database"}, "ground_state": {"method": "r²SCAN", "program": "our DFT code", "energy_above_hull_meV_per_atom": 0, "magnetic_order_without_4f_moments": "none"}, "notes_on_the_results": {"notes": ["Every transition is moved up by 1.06 eV, which makes the least direct gap 6.07 eV, as in HSE06. The band gap in HSE06 is 5.97 eV, and without phonons nothing is absorbed between the two.", "The transition across r²SCAN's least direct gap, at Γ, is weak: its Kane energy 2|p|²/m is 0.79 eV, as a mean over polarisations (0.18 across c and 2.0 along c). Several states lie at each end, and the Kane energy is summed over those at one end. The first transition at that point whose mean Kane energy is 1 eV or more lies 0.41 eV higher.", "Some polarisation reaches 1 per μm at 6.07 eV, and at 6.17 eV all of them do, a spread of 0.10 eV. By axis, it is first reached at 6.17 eV across c and 6.07 eV along c.", "Up to 13 eV, the mean ε₂, smoothed by 0.1 eV, has peaks of 4.5 at 7.2 eV, 4.4 at 8.2 eV and 4.5 at 9.9 eV."]}, "run_times": {"this_property": ["Our DFT code, HSE06 single point with band energies (14 atoms, 18 k-points, bands at 2 k-points): 26 s on 16 vCPUs (Intel Xeon).", "Our DFT code, r²SCAN single point with independent-particle optics (14 atoms, 100 k-points, 123 bands, k·p interpolation between the k-points): 66 s on 4 vCPUs (Intel Xeon).", "Our DFT code, r²SCAN single point with independent-particle optics (14 atoms, 100 k-points, 1 k-point for the optics, 46 empty bands): 18 s on 4 vCPUs (Intel Xeon).", "Together these used 13 vCPU-minutes."]}}